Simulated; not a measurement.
{"formula": "RbNaAg2Cl4", "space_group": "I222", "property": "orbital make-up of the electronic states", "method": {"name": "r²SCAN+rVV10, with Löwdin's projections of the states", "program": "our DFT code", "known_error": "In our tests on 61 crystals, our DFT code and VASP agreed within 0.05 eV on a centre and 1 point on a share nine times in ten, but another choice of orbitals often changes a share by 10 to 60% of itself, and typically moves a centre by 0.1 eV, or by 0.3 for an early metal's d and 0.7 for a metal's p."}, "notes": ["Our DFT code projects the states on free atoms' orbitals, made orthogonal by Löwdin's method, and our own script averages over energy, so counts and shares are approximate.", "A shell's centre is the mean energy of the middle 80% of its filled states, over all its element's atoms, and its marks are the means around their 10% and 90% points. Its count includes its share of the bonds, so a formally empty shell has one too.", "Energies are from the valence-band top, and states are counted down to −12 eV, or −17 for Rb 4p and Cl 3p. A shell may have gaps between its marks, so its centre is a mean and needn't be a level. Weight in a distant band can pull a mark far out, and the centre too.", "The shares of the highest filled and the lowest empty state are means over any states that are degenerate with them. Those within 0.3 eV can differ, since a flatter band nearby can outweigh that state.", "These states are calculated without spin–orbit coupling, which would split Rb 4p.", "The remaining notes are on the crystal's structure and ground state.", "r²SCAN+rVV10 puts Cu's and Ag's filled d levels too high, so such a compound's gap is typically 1 to 2 eV too narrow, and can close."], "caution": "Some of these results are doubtful; see the notes after them.", "values": {"filled_shells": {"Rb 4p": {"electrons_per_atom": 6.0, "centre_eV": -10.08, "lower_mark_eV": -10.1, "upper_mark_eV": -10.0}, "Ag 4d": {"electrons_per_atom": 9.8, "centre_eV": -2.95, "lower_mark_eV": -4.4, "upper_mark_eV": -1.6}, "Cl 3p": {"electrons_per_atom": 5.7, "centre_eV": -3.04, "lower_mark_eV": -4.6, "upper_mark_eV": -1.7}}, "shares_within_0.3_eV_of_the_valence_band_top_percent": {"Cl 3p": 50, "Ag 4d": 45, "the rest": 5}, "shares_within_0.3_eV_of_the_conduction_band_bottom_percent": {"Cl 3p": 17, "Ag 4d": 9, "the rest": 74}, "shares_of_the_highest_filled_state_percent": {"Cl 3p": 52, "Ag 4d": 45, "the rest": 4}, "shares_of_the_lowest_empty_state_percent": {"Cl 3p": 15, "Ag 4d": 10, "the rest": 75}}, "structure": {"cell": {"a": 7.093, "b": 7.429, "c": 7.97}, "sites": [["Rb", "2a", 0, 0, 0], ["Na", "2c", 0, 0, 0.5], ["Ag", "4j", 0, 0.5, 0.1827], ["Cl", "8k", 0.2311, 0.2028, 0.3166]], "relaxed_in": "r²SCAN+rVV10", "starting_structure": "a calculated one from the Alexandria database"}, "ground_state": {"method": "r²SCAN+rVV10", "program": "our DFT code", "energy_above_hull_meV_per_atom": 52, "magnetic_order": "none"}, "notes_on_the_results": {"notes": ["The highest energy at which Rb 4p holds most of the states is −10.00 eV, and the next band begins 4.65 eV above that.", "The rest of the states lies in shells that aren't named, such as most elements' outer s, or in no orbital, as between the atoms. At the conduction-band bottom it is so large that the named shells are a poor description. Most metals' empty p shells aren't projected on, so their neighbours' counts and shares take in part of that weight."]}, "run_times": {"this_property": ["Our DFT code, r²SCAN+rVV10 single point with density of states (8 atoms, 5×5×5 k-mesh, 11×11×11 k-mesh for the density of states): 44 s on 16 vCPUs (Intel Xeon)."]}}